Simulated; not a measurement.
{"material": "amorphous Si₀.₇Al₀.₃O₁.₅₉N₀.₁₈ on monolayer MoS₂", "family": "amorphous insulators on monolayer channels", "design": {"channel": "MoS2", "host": "Si", "guest": "Al", "share": 0.3, "nitrogen": 0.1}, "what": "one cell of amorphous Si₀.₇Al₀.₃O₁.₅₉N₀.₁₈", "formula": "Al13N7O69Si30", "method": "Quenched from the melt with the learned potential PET-MAD, which also gave the vibrations, and relaxed with its cell in r²SCAN (our DFT code). The gap with vibrations is from one snapshot, so its difference from the gap at rest is noisy. A gap is at Γ. It passes over one filled level for every 20 anions, and up to as many empty ones that are spread over fewer than ten atoms. The optical permittivity is from r²SCAN in VASP.", "check_against_measurements": {"summary": "This method failed its check, against 20 barriers for holes by photoemission on MoS₂ and WS₂ of one or more layers. A change of insulator was 1.31 eV off (root mean square), where 0.5 was allowed and predicting no change gives 1.28. The values were 1.0 eV off, and the worst, one each of TiO₂ and ZnO, 2.5 eV. Three changes of channel on silica were 0.95 eV off, against 0.57. Six conduction edges by internal photoemission were from 0.4 eV too low to 1.4 eV too high. These figures are from before hydrogen was tethered to the anions in the melt. The channel's gap, which the barrier for electrons subtracts, is unchecked, as are the density, the permittivity and the bonds.", "properties": {}}, "caveats": ["By our own rule, a cell is partly crystallised if its cations' strongest Bragg peak is over half a perfect crystal's. Glassy ones have 0.15 to 0.4 of it, and some lie between.", "The hybrid's gaps of these glasses can miss those of real films by about 2 eV either way. Silica's is 9.9 eV against a measured 8.9 (Afanas'ev and Stesmans, 2000)."], "quench_ps": 13.8, "partly_crystallised": false, "density_g_cm3": 2.378, "optical_permittivity_zz": 2.35, "gap_ev": {"r2scan": 4.011, "hse06": 5.098, "dielectric_dependent_pbe0": 7.528, "dielectric_dependent_pbe0_with_vibrations": 7.212}, "cations": {"Al": {"anions_around": 3.923, "median_bond_angstrom": 1.761}, "Si": {"anions_around": 3.933, "median_bond_angstrom": 1.625}}, "largest_force_left_ev_angstrom": 0.036, "structure_from_learned_potential": {"lattice_angstrom": [[11.859, 0.0, 0.0], [0.0, 11.859, 0.0], [0.0, 0.0, 11.859]], "sites_fractional": [["O", 0.6563, 0.2507, 0.5507], ["Si", 0.9493, 0.3351, 0.2377], ["Si", 0.9004, 0.7713, 0.6118], ["Al", 0.6797, 0.2187, 0.9102], ["Si", 0.5774, 0.9123, 0.3429], ["O", 0.6069, 0.8698, 0.9839], ["O", 0.9897, 0.6143, 0.9226], ["O", 0.7013, 0.4873, 0.0443], ["O", 0.7844, 0.7082, 0.6309], ["Si", 0.8062, 0.9517, 0.4574], ["O", 0.1344, 0.216, 0.8411], ["Si", 0.7345, 0.5769, 0.1461], ["O", 0.269, 0.1522, 0.0229], ["N", 0.4925, 0.4561, 0.1257], ["Si", 0.46, 0.2932, 0.8532], ["Si", 0.3276, 0.5567, 0.6162], ["O", 0.4986, 0.8212, 0.4086], ["Al", 0.7068, 0.8324, 0.0911], ["O", 0.4965, 0.9385, 0.8117], ["Si", 0.9826, 0.0786, 0.3034], ["O", 0.0879, 0.1004, 0.3867], ["O", 0.0315, 0.4655, 0.5157], ["O", 0.9761, 0.9485, 0.9136], ["O", 0.2973, 0.7515, 0.3723], ["O", 0.4202, 0.241, 0.4929], ["O", 0.3955, 0.6335, 0.5229], ["Si", 0.5859, 0.545, 0.3518], ["O", 0.3225, 0.4221, 0.576], ["Si", 0.4552, 0.3754, 0.2411], ["N", 0.1712, 0.496, 0.8608], ["O", 0.4618, 0.0429, 0.0548], ["O", 0.8751, 0.0299, 0.3684], ["Si", 0.2086, 0.3474, 0.1918], ["O", 0.5503, 0.7253, 0.8228], ["O", 0.5872, 0.891, 0.202], ["O", 0.5396, 0.0398, 0.3665], ["O", 0.8698, 0.5974, 0.1394], ["O", 0.1852, 0.8966, 0.0784], ["Al", 0.7046, 0.5872, 0.591], ["Si", 0.515, 0.0653, 0.7749], ["O", 0.7036, 0.8908, 0.7769], ["O", 0.0928, 0.032, 0.7289], ["Si", 0.202, 0.1679, 0.3544], ["Si", 0.294, 0.2921, 0.5413], ["Si", 0.5959, 0.8475, 0.8459], ["O", 0.8768, 0.2506, 0.5148], ["Al", 0.8893, 0.3986, 0.5014], ["Al", 0.363, 0.5499, 0.1473], ["Si", 0.5192, 0.5949, 0.7866], ["O", 0.4938, 0.3052, 0.7246], ["O", 0.0255, 0.9951, 0.203], ["O", 0.9988, 0.5118, 0.7238], ["O", 0.3086, 0.0897, 0.3644], ["Al", 0.5209, 0.2309, 0.6012], ["O", 0.0818, 0.3952, 0.2391], ["O", 0.43, 0.1439, 0.8598], ["Si", 0.9185, 0.302, 0.001], ["Al", 0.7475, 0.016, 0.719], ["O", 0.6475, 0.1104, 0.8099], ["O", 0.8765, 0.0646, 0.7618], ["O", 0.3008, 0.9652, 0.9131], ["O", 0.5307, 0.5257, 0.9056], ["Al", 0.1448, 0.2126, 0.9854], ["Al", 0.9208, 0.6754, 0.0298], ["O", 0.6257, 0.6008, 0.466], ["Si", 0.2556, 0.431, 0.9499], ["Si", 0.9753, 0.9735, 0.7763], ["N", 0.3784, 0.5874, 0.7486], ["O", 0.9666, 0.394, 0.913], ["O", 0.6055, 0.5539, 0.6942], ["O", 0.8876, 0.3634, 0.1225], ["O", 0.1897, 0.3539, 0.0491], ["O", 0.1311, 0.6006, 0.3554], ["Si", 0.767, 0.1801, 0.5382], ["O", 0.6934, 0.5307, 0.2674], ["Si", 0.2758, 0.8485, 0.9858], ["Al", 0.4965, 0.9049, 0.0841], ["N", 0.3147, 0.423, 0.2353], ["O", 0.343, 0.3434, 0.8939], ["O", 0.9869, 0.8121, 0.0859], ["O", 0.9476, 0.8557, 0.7134], ["O", 0.1922, 0.5887, 0.6209], ["Si", 0.8961, 0.8903, 0.0064], ["O", 0.7963, 0.4775, 0.5669], ["Al", 0.0612, 0.4801, 0.3685], ["Al", 0.2735, 0.6186, 0.8607], ["O", 0.5232, 0.4224, 0.353], ["Si", 0.0842, 0.8777, 0.1643], ["N", 0.2391, 0.2029, 0.6345], ["Si", 0.3606, 0.0723, 0.9725], ["O", 0.8057, 0.9489, 0.0879], ["O", 0.2336, 0.7514, 0.9034], ["O", 0.705, 0.8936, 0.3887], ["O", 0.5055, 0.09, 0.6458], ["Si", 0.4209, 0.7077, 0.4089], ["O", 0.2617, 0.6515, 0.1796], ["O", 0.8225, 0.7771, 0.9743], ["Si", 0.0299, 0.5031, 0.8574], ["O", 0.8114, 0.2391, 0.9498], ["O", 0.2116, 0.2866, 0.4283], ["O", 0.3884, 0.815, 0.0541], ["O", 0.4765, 0.6268, 0.3084], ["Si", 0.0588, 0.5656, 0.6142], ["O", 0.464, 0.2409, 0.2503], ["O", 0.0111, 0.2093, 0.0359], ["Al", 0.4424, 0.1476, 0.3607], ["O", 0.3205, 0.5419, 0.9984], ["O", 0.1119, 0.7975, 0.2673], ["Si", 0.5739, 0.4474, 0.0094], ["O", 0.8903, 0.8578, 0.5047], ["O", 0.1917, 0.2164, 0.2246], ["O", 0.9434, 0.2034, 0.262], ["Si", 0.1571, 0.1525, 0.7272], ["O", 0.9193, 0.4122, 0.3491], ["O", 0.675, 0.6974, 0.1295], ["Si", 0.2029, 0.6967, 0.2919], ["N", 0.5687, 0.3117, 0.9446], ["O", 0.0008, 0.6832, 0.5809], ["N", 0.7596, 0.0428, 0.5629]]}, "structure_after_r2scan": {"lattice_angstrom": [[12.191, -0.367, 0.234], [-0.367, 11.777, -0.253], [0.234, -0.253, 11.672]], "sites_fractional": [["O", 0.6536, 0.2387, 0.5406], ["Si", 0.9519, 0.3291, 0.2378], ["Si", 0.8955, 0.7672, 0.6123], ["Al", 0.679, 0.232, 0.9094], ["Si", 0.5713, 0.9311, 0.3515], ["O", 0.6051, 0.8736, 0.9924], ["O", 0.0185, 0.5807, 0.9553], ["O", 0.6943, 0.4993, 0.0387], ["O", 0.7852, 0.6975, 0.6446], ["Si", 0.8029, 0.9473, 0.462], ["O", 0.1505, 0.2112, 0.8484], ["Si", 0.7304, 0.5872, 0.1468], ["O", 0.2664, 0.1395, 0.0212], ["N", 0.4848, 0.4689, 0.1238], ["Si", 0.4633, 0.2911, 0.8508], ["Si", 0.3238, 0.5646, 0.6175], ["O", 0.4889, 0.8454, 0.4233], ["Al", 0.6922, 0.8491, 0.1093], ["O", 0.5123, 0.9381, 0.8128], ["Si", 0.9867, 0.0766, 0.3069], ["O", 0.0885, 0.1025, 0.3904], ["O", 0.0248, 0.4712, 0.5163], ["O", 0.9842, 0.9458, 0.9137], ["O", 0.2972, 0.7602, 0.376], ["O", 0.4227, 0.2433, 0.4892], ["O", 0.3891, 0.65, 0.5276], ["Si", 0.5776, 0.5608, 0.3573], ["O", 0.324, 0.4308, 0.5706], ["Si", 0.445, 0.3881, 0.2394], ["N", 0.1764, 0.4697, 0.8465], ["O", 0.4559, 0.0461, 0.0584], ["O", 0.8811, 0.0211, 0.3731], ["Si", 0.2045, 0.3455, 0.1926], ["O", 0.556, 0.7275, 0.8193], ["O", 0.5776, 0.9021, 0.2067], ["O", 0.5378, 0.0603, 0.3663], ["O", 0.8626, 0.5989, 0.1438], ["O", 0.1867, 0.8989, 0.071], ["Al", 0.6995, 0.5817, 0.594], ["Si", 0.523, 0.0636, 0.7704], ["O", 0.7165, 0.8979, 0.7921], ["O", 0.0969, 0.031, 0.7242], ["Si", 0.2044, 0.1655, 0.3496], ["Si", 0.301, 0.2964, 0.5385], ["Si", 0.6034, 0.8511, 0.8506], ["O", 0.8719, 0.2533, 0.5171], ["Al", 0.8837, 0.4016, 0.5016], ["Al", 0.3548, 0.5485, 0.1389], ["Si", 0.5135, 0.5957, 0.7858], ["O", 0.493, 0.3011, 0.7188], ["O", 0.0312, 0.9948, 0.2019], ["O", 0.0022, 0.5199, 0.7338], ["O", 0.3069, 0.0894, 0.3459], ["Al", 0.5183, 0.221, 0.5937], ["O", 0.0826, 0.3927, 0.2441], ["O", 0.4384, 0.1399, 0.8609], ["Si", 0.9213, 0.2827, 0.9958], ["Al", 0.7615, 0.0228, 0.7316], ["O", 0.6521, 0.1202, 0.8019], ["O", 0.8898, 0.0713, 0.7726], ["O", 0.3123, 0.9548, 0.9041], ["O", 0.5214, 0.5332, 0.9076], ["Al", 0.1431, 0.1921, 0.9934], ["Al", 0.9295, 0.6616, 0.0294], ["O", 0.626, 0.6101, 0.4737], ["Si", 0.2519, 0.4129, 0.9408], ["Si", 0.9792, 0.9771, 0.7784], ["N", 0.3771, 0.5898, 0.7498], ["O", 0.9685, 0.367, 0.8971], ["O", 0.5957, 0.5438, 0.6933], ["O", 0.9011, 0.3543, 0.1196], ["O", 0.1854, 0.3418, 0.0484], ["O", 0.124, 0.6128, 0.3531], ["Si", 0.7633, 0.1773, 0.5394], ["O", 0.6797, 0.5409, 0.2662], ["Si", 0.2771, 0.8434, 0.9816], ["Al", 0.4897, 0.9105, 0.0861], ["N", 0.3084, 0.4269, 0.2342], ["O", 0.3486, 0.3336, 0.897], ["O", 0.9896, 0.8062, 0.0873], ["O", 0.9434, 0.8624, 0.7065], ["O", 0.1906, 0.5929, 0.6232], ["Si", 0.9038, 0.8691, 0.9977], ["O", 0.7852, 0.473, 0.5633], ["Al", 0.0527, 0.4902, 0.3669], ["Al", 0.2697, 0.6055, 0.8631], ["O", 0.5049, 0.4397, 0.3558], ["Si", 0.0869, 0.8775, 0.1611], ["N", 0.246, 0.2064, 0.6318], ["Si", 0.3625, 0.0679, 0.9714], ["O", 0.8129, 0.9298, 0.0785], ["O", 0.2301, 0.7387, 0.9045], ["O", 0.6954, 0.9101, 0.3883], ["O", 0.5018, 0.0818, 0.6417], ["Si", 0.4156, 0.7246, 0.4149], ["O", 0.2673, 0.6548, 0.18], ["O", 0.8563, 0.7491, 0.9449], ["Si", 0.0399, 0.483, 0.8595], ["O", 0.8028, 0.2288, 0.9607], ["O", 0.225, 0.285, 0.4248], ["O", 0.3836, 0.816, 0.0514], ["O", 0.4833, 0.6484, 0.3184], ["Si", 0.0582, 0.5731, 0.619], ["O", 0.4566, 0.253, 0.242], ["O", 0.005, 0.189, 0.0264], ["Al", 0.4379, 0.157, 0.3504], ["O", 0.3093, 0.5323, 0.9943], ["O", 0.1232, 0.8062, 0.2642], ["Si", 0.5686, 0.4592, 0.0065], ["O", 0.8699, 0.844, 0.5018], ["O", 0.1846, 0.213, 0.2209], ["O", 0.9468, 0.1982, 0.2663], ["Si", 0.1658, 0.1523, 0.7264], ["O", 0.9155, 0.4137, 0.347], ["O", 0.6835, 0.7098, 0.1328], ["Si", 0.205, 0.7063, 0.2911], ["N", 0.5696, 0.3213, 0.9389], ["O", 0.9988, 0.685, 0.5841], ["N", 0.7642, 0.042, 0.5733]]}, "run_times": ["r²SCAN and HSE06 on the channel in our DFT code, 2 runs (3 to 12 atoms): 8 to 30 s each on 16 vCPUs (AMD EPYC, Intel Xeon).", "melt, quench and vibrations of the glass with PET-MAD, 6 runs (119 atoms): 1,341 to 2,160 s each on 4 vCPUs (AMD EPYC, Intel Xeon).", "r²SCAN relaxation of the glass in our DFT code, 6 runs (119 atoms): 107 to 405 s each on 16 vCPUs (AMD EPYC, Intel Xeon).", "levels of the glass in our DFT code, once with HSE06 and twice with dielectric-dependent PBE0, 6 runs (119 atoms): 224 to 442 s each on 16 vCPUs (AMD EPYC, Intel Xeon).", "melt and quench of the film with PET-MAD, 16 runs (142 atoms): 2,195 to 3,516 s each on 4 vCPUs (AMD EPYC).", "relaxation of the sheet on the film with PET-MAD and D3, 16 runs (178 atoms): 545 to 875 s each on 4 vCPUs (AMD EPYC).", "r²SCAN+rVV10 relaxation of the stack in our DFT code, 16 runs (178 atoms): 58 to 179 s each on 16 vCPUs (AMD EPYC, Intel Xeon)."]}